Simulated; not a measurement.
{"formula": "Ti3VC3", "space_group": "Cmcm", "property": "surface energy and work function", "of": {"face": "(0 0 1)", "termination": "Ti3VC3, with Ti3VC3 at 2.18 Å beneath it as cut"}, "method": {"name": "r²SCAN on a slab", "program": "dft", "known_error": "In our r²SCAN tests on four faces of Fe and Ni, work functions were 0.25 to 1.0 eV too low, and Fe's mean surface energy matched measurement; other magnets' are untested."}, "notes": ["The slab was started in the crystal's magnetic order, and no other was tried at the face.", "The surface stress is rough: in our test on one face of a metal, it went from 0.8 to 1.9 N/m with the mesh and the thickness.", "The moments are sizes, for each element's outermost atoms, however deep those lie. Each is within a sphere whose radius is about 0.4 of its atom's shortest bond, so a change in that bond at the face changes the value by that alone.", "The cut breaks 25.1 Ti–Ti (2.93 to 3.09 Å), 16.7 Ti–C (2.18 Å), 16.7 Ti–V (2.99 to 3.01 Å) and 2.8 V–V (3.35 Å) bonds per nm², for the two new faces together.", "The slab is bare and stoichiometric. A learned potential (PET-OMat) chose its cut and starting positions, from which r²SCAN relaxed it. A reconstruction may have been missed, and no other thickness was tried.", "The remaining notes are on the crystal's structure and ground state.", "r²SCAN can give a metal moments that are too large, or that the real one lacks, and can choose the wrong order."], "structure": {"cell": {"a": 8.284, "b": 8.668, "c": 4.35}, "sites": [["Ti", "4c", 0, 0.1135, 0.25], ["Ti", "8g", 0.2472, 0.3763, 0.25], ["V", "4c", 0, 0.6468, 0.25], ["C", "4c", 0, 0.8731, 0.25], ["C", "8g", 0.2391, 0.6243, 0.25]], "relaxed_in": "r²SCAN", "starting_structure": "a calculated one from the Alexandria database", "slab": {"atoms": 42, "thickness_A": 13.1, "surface_cell": {"a": 5.99, "b": 5.99, "gamma": 92.6}}}, "values": {"surface_energy_J_per_m2": 1.81, "work_function_eV": 4.0, "tensile_surface_stress_averaged_over_directions_N_per_m": 2.2, "outer_atoms_move_out_from_slab_middle_A": {"Ti": -0.11, "V": -0.09, "C": 0.07}, "moment_within_spheres_of_topmost_atoms_μB": {"V": 0.65}, "their_moment_within_spheres_in_the_crystal_μB": {"V": 0.48}}, "ground_state": {"method": "r²SCAN", "program": "dft", "energy_above_hull_meV_per_atom": 78, "magnetic_order": "antiferromagnetic"}, "run_times": {"this_property": ["The learned potential PET-OMat, first guess at the structure, which DFT may not use (14 atoms): 8 s on 4 vCPUs (AMD EPYC).", "The learned potential PET-OMat, screening and relaxations of candidate slabs, 3 runs (at most 96 atoms): from 65 s (1 face) to 2.6 min (12 faces) on 16 vCPUs, summing to 5.0 min.", "r²SCAN relaxation in a fixed cell, 5 runs (spin-polarised, cell with vacuum): from 77 s (42 atoms, 49 k-points, 5 steps) to 4.0 min (56 atoms, 36 k-points, 5 steps) on 16 vCPUs, summing to 12 min.", "r²SCAN single point, 9 runs (spin-polarised): from 65 s (14 atoms, 1,365 k-points) to 3.4 min (42 atoms, 100 k-points, cell with vacuum) on 16 vCPUs, summing to 19 min.", "Together these used 9.5 vCPU-hours.", "These runs were for 5 cuts of its faces together."]}}